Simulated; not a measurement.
{"formula": "C10H12FNO3", "space_group": "P2_1", "property": "relaxed structure and formation energy", "method": {"name": "r²SCAN+rVV10", "program": "dft", "known_error": "On molecular and organic crystals with hydrogen in our tests, none with a Hubbard U, it put 14 formation energies 0.1 eV per atom below their measured enthalpies, and made volumes 5% too small, on average. Its competing phases and elements may have used any of our builds. Put on one zero, their energies agreed within 0.13 meV per atom in nine of ten, but about one magnetic run in fifty ended in another state."}, "notes": ["The hull is built from a list of measured and predicted phases of these elements, in the same method. Most of those were relaxed by a learned potential and then loosely by DFT, which in a few left the potential's cell as it was.", "The formation energy leaves out zero-point energy, which matters with so much hydrogen, and in our tests those of compounds rich in N–H bonds lay 0.06 to 0.19 eV per atom below their measured enthalpies.", "The cohesive energy is relative to free atoms, and not to free molecules.", "An organic compound can lie far above the hull and still keep, since its bonds change only over high barriers.", "The groups are judged by their atoms' distances, and leave out bonds to metals.", "A label such as C1 counts that element's sites, in the structure's order.", "The formation energy is relative to graphite, H₂ molecules, O₂ molecules, N₂ molecules and F₂ molecules.", "Our list of phases has no other structure of this formula, so none was compared.", "In a crystal of molecules, the gap in r²SCAN+rVV10 was typically 35 to 45% narrower than by G₀W₀ in our tests."], "structure": {"cell": {"a": 5.863, "b": 5.263, "c": 15.525, "beta": 91.91}, "sites": [["C", "2a", 0.0157, 0, 0.2832], ["C", "2a", 0.0595, 0.5064, 0.8781], ["C", "2a", 0.1, 0.3979, 0.7982], ["C", "2a", 0.1683, 0.4118, 0.9523], ["C", "2a", 0.2343, 0.8519, 0.3047], ["C", "2a", 0.2479, 0.1912, 0.7929], ["C", "2a", 0.3185, 0.2077, 0.948], ["C", "2a", 0.3444, 0.9113, 0.3931], ["C", "2a", 0.3544, 0.1029, 0.8678], ["C", "2a", 0.3778, 0.1953, 0.4091], ["H", "2a", 0.0604, 0.2005, 0.2726], ["H", "2a", 0.0544, 0.1683, 0.1181], ["H", "2a", 0.0375, 0.8498, 0.4515], ["H", "2a", 0.1387, 0.5001, 1.014], ["H", "2a", 0.2, 0.6473, 0.3017], ["H", "2a", 0.2249, 0.6027, 0.4634], ["H", "2a", 0.2546, 0.6041, 0.6514], ["H", "2a", 0.2591, 0.8714, 0.5216], ["H", "2a", 0.2856, 0.1045, 0.7316], ["H", "2a", 0.3582, 0.8925, 0.2556], ["H", "2a", 0.4074, 0.1335, 1.0048], ["H", "2a", 0.5106, 0.8183, 0.3975], ["O", "2a", 0.1282, 0.48, 0.6454], ["O", "2a", 0.2528, 0.2969, 0.4637], ["O", "2a", 0.4692, 0.8059, 0.6317], ["N", "2a", 0.2059, 0.8024, 0.4626], ["F", "2a", 0.4964, 0.4078, 0.1381]], "relaxed_in": "r²SCAN+rVV10", "before_relaxation": {"source": "a measured one from the Crystallography Open Database", "space_group": "P2_1", "cell": {"a": 5.938, "b": 5.305, "c": 15.952, "beta": 93.29}, "sites": [["C", "2a", 0.0046, 0, 0.2857], ["C", "2a", 0.0603, 0.4992, 0.8722], ["C", "2a", 0.1085, 0.3977, 0.7952], ["C", "2a", 0.1631, 0.4026, 0.9462], ["C", "2a", 0.2221, 0.8551, 0.3077], ["C", "2a", 0.2588, 0.1977, 0.7921], ["C", "2a", 0.3146, 0.2054, 0.9435], ["C", "2a", 0.3349, 0.9145, 0.3946], ["C", "2a", 0.3589, 0.1083, 0.8664], ["C", "2a", 0.3692, 0.1965, 0.4103], ["H", "2a", 0.0413, 0.1821, 0.2778], ["H", "2a", 0.0433, 0.1351, 0.1254], ["H", "2a", 0.059, 0.8539, 0.4536], ["H", "2a", 0.1289, 0.4728, 0.9987], ["H", "2a", 0.1885, 0.6724, 0.3049], ["H", "2a", 0.217, 0.6399, 0.461], ["H", "2a", 0.2441, 0.5786, 0.6518], ["H", "2a", 0.251, 0.8619, 0.5131], ["H", "2a", 0.292, 0.1242, 0.7399], ["H", "2a", 0.3309, 0.8922, 0.2646], ["H", "2a", 0.3859, 0.139, 0.9935], ["H", "2a", 0.4866, 0.8322, 0.3982], ["O", "2a", 0.137, 0.4755, 0.646], ["O", "2a", 0.2444, 0.299, 0.4613], ["O", "2a", 0.4777, 0.8032, 0.6271], ["N", "2a", 0.2008, 0.8059, 0.4619], ["F", "2a", 0.4895, 0.4173, 0.1373]]}}, "values": {"formation_energy_eV_per_atom": -0.4, "energy_above_hull_meV_per_atom": 193, "cohesive_energy_eV_per_atom": 4.82, "band_gap_eV": 4.19, "gap_is_direct": false, "least_direct_gap_eV": 4.33, "density_g_per_cm3": 1.48, "volume_Å3_per_atom": 8.87, "magnetic_order": "none", "covalent_groups_of_non_metals_per_formula_unit": {"C10H12FNO3": 1}, "dimensions_of_bonding": 0, "is_polar": true, "nearest_neighbours_Å": {"H–O": 0.99, "H–N": 1.02, "C–H": 1.08, "C–O": 1.26, "C–F": 1.35, "C–C": 1.38}, "neighbours": {"C1": "1 H at 1.10 Å, 1 O at 1.42 Å and 2 C at 1.51 and 1.53 Å", "C2, C4, C6 and C7": "1 H at 1.08 to 1.09 Å and 2 C at 1.38 to 1.40 Å (C–C–C 118 to 121°)", "C3": "3 C (1 at 1.39, 1 at 1.40 and 1 at 1.51 Å)", "C5": "2 H at 1.09 and 1.10 Å (107° apart) and 2 C at 1.53 Å (C–C–C 115°)", "C8": "1 H at 1.09 Å, 1 N at 1.49 Å and 2 C at 1.53 Å", "C9": "1 F at 1.35 Å and 2 C at 1.38 Å", "C10": "2 O at 1.26 Å (126° apart) and 1 C at 1.53 Å", "H1, H2, H4, H5, H9, H10, H11 and H12": "1 C at 1.08 to 1.10 Å", "H3": "1 N at 1.03 Å, facing 1 O at 1.89 Å (N–H···O 133°)", "H6": "1 N at 1.06 Å, facing 1 O at 1.62 Å (N–H···O 179°)", "H7": "1 O at 0.99 Å, facing 1 O at 1.68 Å (O–H···O 164°)", "H8": "1 N at 1.02 Å, facing 1 O at 2.10 Å (N–H···O 145°)", "O1": "1 H at 0.99 Å and 1 C at 1.42 Å", "O2 and O3": "1 C at 1.26 Å", "N": "3 H (1 at 1.02, 1 at 1.03 and 1 at 1.06 Å) and 1 C at 1.49 Å", "F": "1 C at 1.35 Å"}, "lowest_mixture_of_other_formulas": [{"formula": "C", "share_of_atoms": 0.352}, {"formula": "H2O", "space_group": "R-3", "share_of_atoms": 0.333, "formation_energy_eV_per_atom": -1.067, "structure_is_from": "the Materials Project"}, {"formula": "NH4F", "space_group": "P-43m", "share_of_atoms": 0.222, "formation_energy_eV_per_atom": -0.962, "structure_is_from": "our own calculations"}, {"formula": "CH4", "space_group": "I-43m", "share_of_atoms": 0.093, "formation_energy_eV_per_atom": -0.258, "structure_is_from": "the Materials Project"}], "energy_above_that_mixture_meV_per_atom": 193}, "measured": ["Measured at 170 K: a = 5.938 Å, b = 5.305 Å, c = 15.952 Å and β = 93.29° (Zhang et al., Catalysis Science & Technology, 2021; COD 1565040). The relaxed volume is 4.6% smaller. In the measured cell, the relaxed fractional coordinates put every atom but H within 0.12 Å of its measured place, and every H within 0.29 Å. A measured place of H is often rough, above all where it was found with X-rays, which hardly see H and put it too near the atom that it is bonded to."], "notes_on_the_results": {"notes": ["DFT reaches this structure both by itself and after a learned potential has taken the relaxation's first steps. No distortion of lower symmetry was looked for, except any that an order of spins or orbitals brings, so the crystal may be unstable against one.", "The strongest bonds, judged by their lengths, form separate C₁₀H₁₂O₃NF groups, and the shortest contact between those is H–O at 1.62 Å. Between atoms other than H it is O–O at 2.65 Å.", "The NH₄F in the mixture lies 11 meV per atom below a measured form, which is in space group P6_3mc (COD 2107259).", "No moments survive from a start with parallel spins.", "The band gap is indirect, from the zone-boundary point k = (0.5, 0.5, −0.5) to Γ. The least direct gap lies at Γ. Here k is in the reciprocal axes of the conventional cell."]}, "run_times": {"relaxation_and_ground_state": ["The learned potential PET-MAD, first guess at the structure, which DFT may not use (54 atoms): 60 s on 4 vCPUs (AMD EPYC).", "r²SCAN+rVV10 single point, 2 runs (54 atoms, 18 k-points, spin-polarised): 15 s each on 16 vCPUs (AMD EPYC).", "r²SCAN+rVV10 relaxation, 4 runs (54 atoms): from 16 s (12 k-points, 5 steps) to 39 s (18 k-points, 15 steps) on 16 vCPUs (AMD EPYC), summing to 1.7 min.", "r²SCAN+rVV10 single point with band energies, 2 runs (54 atoms, 18 k-points): 19 s (bands at 26 k-points) and 22 s (bands at 55 k-points) on 16 vCPUs (AMD EPYC).", "Together these used 50 vCPU-minutes."]}}